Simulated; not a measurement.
{"formula": "YSb", "space_group": "Fm-3m", "property": "relaxed structure and ground state", "method": {"name": "rVV10", "program": "VASP 6.6.1", "in_general": "The crystal is relaxed with density functional theory in VASP, a plane-wave PAW code, using rVV10, a nonlocal van der Waals functional, with spin. DFT starts from a learned potential's guess (PET-MAD or PET-OMat) where that lies near the starting structure, and from the starting structure too where the guess goes far. A few collinear magnetic orders are tried wherever a moment survives, and the relaxation keeps the starting symmetry unless such an order lowers it. All this is at 0 K, for perfectly ordered crystals, without zero-point energy, spin–orbit coupling or a Hubbard U. VASP gives the energies, forces and stresses, and our own optimiser moves the atoms and the cell, with the stress corrected for the finite cutoff."}, "structure": {"cell": {"a": 6.246}, "sites": [["Y", "4a", 0, 0, 0], ["Sb", "4b", 0.5, 0.5, 0.5]], "relaxed_in": "rVV10", "starting_structure": "a measured one from the Crystallography Open Database", "before_relaxation": {"space_group": "Fm-3m", "cell": {"a": 6.164}, "sites": [["Y", "4a", 0, 0, 0], ["Sb", "4b", 0.5, 0.5, 0.5]]}}, "values": {"volume_Å3_per_atom": 30.46, "density_g_per_cm3": 5.74, "formation_energy_eV_per_atom": -1.13, "band_gap_eV": 0.0, "magnetic_order": "none"}, "measured": ["Measured at an unlisted temperature: a = 6.164 Å (Schmidt and McMasters, Journal of the Less-Common Metals 21, 415, 1970; COD 1539216). The relaxed volume is 4.0% larger."], "notes_on_the_results": {"notes": ["Relaxed YSb: space group Fm-3m, 2 atoms in the primitive cell, 30.46 Å³ per atom, 5.74 g/cm³", "Neighbours: Y has 6 Sb at 3.12 Å [octahedron]. Sb has 6 Y at 3.12 Å [octahedron].", "Formation energy: −1.130 eV per atom, from hcp Y (space group P6_3/mmc) and rhombohedral Sb (space group R-3m).", "Magnetism: no moments. No lower state came from starting with parallel spins.", "Band gap (rVV10): none, so it is a metal. Its electrons could fill whole bands, but these overlap the next by at least 1.02 eV. The density of states at the Fermi level, averaged over about 0.1 eV, is 0.14 per eV per atom."]}, "run_times": {"this_calculation": ["VASP, rVV10 single point, 3 runs (2 atoms, light settings): from 14 s (9×9×9 k-mesh) to 28 s (9×9×9 k-mesh, spin-polarised) on 16 vCPUs, summing to 60 s.", "The learned potential PET-OMat, finite-difference Hessian to precondition DFT's relaxation, 2 runs (2 atoms): 8 to 10 s each on 4 vCPUs (AMD EPYC).", "VASP, rVV10 relaxation, 2 runs (2 atoms, 3 steps): 69 s (9×9×9 k-mesh) and 90 s (12×12×12 k-mesh) on 16 vCPUs.", "VASP, rVV10 single point with band energies (2 atoms, 9×9×9 k-mesh, bands at 72 k-points): 1.8 min on 16 vCPUs (AMD EPYC).", "Together these used 88 vCPU-minutes."]}}